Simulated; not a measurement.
{"formula": "Fe3NiB2", "space_group": "Fmm2", "property": "magnetocrystalline anisotropy and orbital moments", "method": {"name": "r²SCAN with spin–orbit coupling, in the projected form, by second variation, summed by tetrahedra, without the spins' canting", "program": "dft", "known_error": "On 20 ferromagnetic metals in our tests, given their measured structures and orders, it had the measured easy direction for 16 and the anisotropy constant within a factor of two for 10, but another order can reverse its sign. r²SCAN has no unique form for spins that can tilt. On 60 random magnets with small cells, in the DFT code but with smearing, older PAW data and coarser k-meshes, the spin–orbit part in its multicollinear form, which we trust less, differed from the projected form's by a median of 21%, and had the other sign for 6."}, "notes": ["The anisotropy is for 0 K, and includes the dipolar energy. We haven't tested the orbital moments against measurements.", "An element's sites are numbered as they come in the structure.", "The remaining notes are on the crystal's structure and ground state.", "r²SCAN puts the magnetic metals Cr, Fe and Co too low in energy beside many of their compounds, so one that has been made can seem unstable, most of all where that element is among its competing phases.", "r²SCAN can give a metal moments that are too large, or that the real one lacks, and can choose the wrong order."], "caution": "Some of these results are doubtful; see the notes after them.", "values": {"anisotropy_constant_MJ_per_m3": 0.072, "anisotropy_energy_meV_per_magnetic_atom": 0.0081, "easy_axis": "c", "hard_axis": "b", "direction_is_clear_of_the_k_point_error": false, "spin_magnetisation_T": 1.6, "orbital_moments_μB": {"spins along c": {"Fe1": 0.044, "Fe2": 0.047, "Ni": 0.014}, "spins along a": {"Fe1": 0.049, "Fe2": 0.041, "Ni": 0.02}}}, "structure": {"cell": {"a": 4.2, "b": 7.152, "c": 7.188}, "sites": [["Fe", "4a", 0, 0, 0], ["Fe", "8c", 0, 0.165, 0.3367], ["Ni", "4a", 0, 0, 0.6656], ["B", "8b", 0.25, 0.25, 0.0872]], "relaxed_in": "r²SCAN", "starting_structure": "a calculated one from the Open Quantum Materials Database"}, "ground_state": {"method": "r²SCAN", "program": "dft", "energy_above_hull_meV_per_atom": 21, "magnetic_order": "ferromagnetic"}, "notes_on_the_results": {"notes": ["Spin–orbit coupling is added to the collinear state by second variation. In r²SCAN the spin moments within atomic spheres are Fe1 2.57, Fe2 2.37, Ni 0.49, B −0.13 μB. The magnetic atoms are taken to be those of Fe1 and Fe2.", "The easiest direction comes out as c. Spins along a cost 0.0081 meV per magnetic atom more, and along b, the hardest, 0.0356. The barrier between the first two is K = 0.072 MJ/m³, to within about 0.093 from the k-points and how they are summed. K is too near its error, so which direction is easier isn't settled.", "In meV per magnetic atom, the energy along a less that along c is made of +0.0249 from spin–orbit coupling in second variation with smearing, +0.0039 from removing the smearing and −0.0207 from the dipolar fields between the atoms (without a sample's shape). Half the change in each element's spin–orbit energy is Fe +0.0552, Ni −0.0306, B +0.0000. That splits what two elements cause together equally between them, and would add up to the first part if second order were exact.", "Orbital moments are means over a site's atoms, projected on orthogonalised (Löwdin) atomic orbitals, in second variation, and positive where parallel to the atom's spin.", "The anisotropy field 2|K|/M would be 0.113 T and the hardness 0.19, but no field, magnetic hardness or energy product is given as a value, since K's sign isn't settled.", "The dipolar part is summed over the spin density of the run without spin–orbit coupling. It leaves out each atom's field on itself, taking an atom to be all the points that lie nearest to it. With touching spheres as the atoms, it would be −0.0201 meV per magnetic atom, in place of −0.0207.", "In its projected form, r²SCAN sees the spin density only along the direction that is being tested, so a tilt of the spins away from that direction has no exchange field. Symmetry lets the spins cant when they lie along some of these directions. The projected form leaves out the energy of that canting, which can exceed the whole anisotropy, and reverse its sign.", "The finest k-mesh has 19,683 points. The directions' energies are summed on it by tetrahedra, which have no smearing but converge more slowly with the k-mesh. The density, the spin and orbital moments and the elements' shares have a Gaussian smearing of 0.1 eV. The PAW data and the cutoff, of 561 eV, are the defaults of the DFT code."]}, "run_times": {"this_property": ["r²SCAN single point (6 atoms, 9×9×9 k-mesh, spin-polarised): 35 s on 4 vCPUs (Intel Xeon).", "NumPy and SciPy, dipolar sum over the spin density: 4 s on 4 vCPUs (Intel Xeon).", "r²SCAN single point with force-theorem magnetic anisotropy, continued from the converged state, 2 runs (6 atoms, 9×9×9 k-mesh, spin-polarised): 5.2 min (18×18×18 k-mesh for the non-self-consistent bands) and 11 min (27×27×27 k-mesh for the non-self-consistent bands) on 4 vCPUs (Intel Xeon).", "Together these used 69 vCPU-minutes."]}}